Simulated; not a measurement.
{"formula": "AgF", "space_group": "Pm-3m", "property": "Seebeck coefficient against doping and temperature", "of": {"carriers": "holes"}, "method": {"name": "Boltzmann equation at a constant relaxation time, on HSE06's bands with spin–orbit coupling, as our own script fitted them to its levels and r²SCAN's", "program": "The DFT code and BoltzTraP2 26.3.1", "known_error": "In our tests on five undoped semimetals at 300 K, it had the wrong sign in two, and missed the measured coefficients by 8 to 79 μV/K, while it gave another, Fe₂VAl, a false gap of about 1 eV. In later tests with the DFT code on ScAs and WSi₂, whose bands overlap by over 1 eV, it had the right signs, and missed their small coefficients by up to 7 μV/K. Our only test on a doped crystal whose bands overlap by over 0.1 eV in r²SCAN was Cu₃SbSe₄, which is really a semiconductor, and there it missed measured coefficients by up to 370 μV/K."}, "notes": ["BoltzTraP2 interpolated the bands from 154 k-points that symmetry leaves distinct, and misses further points near the edges by about 2 meV.", "Each mass is that of one parabolic band with as many holes and the same conductivity or Seebeck coefficient. Those are of the holes alone, and count the undoped crystal's own among them.", "While one sign of carrier conducts, the coefficient depends on how the relaxation time changes with energy, and not on its length. The second set of values has scattering in proportion to the density of states, which in doped crystals missed measurements by more, nearly always falling short, and sometimes had the wrong sign.", "Doping only moves the Fermi level in the static crystal's bands, which is crude at 10²¹ per cm³. Phonon drag and polarons are left out, and whether the crystal can be so doped or so heated isn't calculated.", "The remaining notes are on the crystal's structure and ground state.", "r²SCAN puts Cu's and Ag's filled d levels too high, so such a compound's gap is typically 1 to 2 eV too narrow, and can close."], "caution": "Some of these results are doubtful; see the notes after them.", "structure": {"cell": {"a": 2.976}, "sites": [["Ag", "1a", 0, 0, 0], ["F", "1b", 0.5, 0.5, 0.5]], "relaxed_in": "r²SCAN", "starting_structure": "a calculated one from the Materials Cloud three-dimensional crystals database, as copied in the data set Massive Atomic Diversity"}, "values": {"net_doping_per_cm3": [1e+18, 1e+19, 1e+20, 1e+21], "seebeck_coefficient_microvolt_per_K": {"300 K": [732, 535, 341, 166], "600 K": [841, 643, 445, 254], "900 K": [700, 701, 506, 311]}, "seebeck_coefficient_with_scattering_by_density_of_states_microvolt_per_K": {"300 K": [620, 423, 239, 110], "600 K": [754, 558, 362, 182], "900 K": [-688, 445, 423, 234]}, "conductivity_over_relaxation_time_1e18_per_ohm_m_s": {"300 K": [0.0097, 0.097, 0.97, 9.6], "600 K": [0.0094, 0.094, 0.94, 9.3], "900 K": [0.01, 0.088, 0.88, 8.7]}, "undoped_seebeck_coefficient_microvolt_per_K": {"900 K": -499}, "undoped_seebeck_coefficient_with_scattering_by_density_of_states_microvolt_per_K": {"900 K": -634}, "undoped_conductivity_over_relaxation_time_1e18_per_ohm_m_s": {"900 K": 0.01}, "undoped_carriers_of_each_sign_per_cm3": {"900 K": 1.2e+17}, "fermi_level_below_the_valence_band_top_eV": {"300 K": [-0.14, -0.08, -0.02, 0.06], "600 K": [-0.35, -0.23, -0.11, 0.02], "900 K": [-0.59, -0.42, -0.24, -0.05]}, "conductivity_mass_in_electron_masses": {"300 K": [2.9, 2.9, 2.9, 2.9], "600 K": [3.0, 3.0, 3.0, 3.0], "900 K": [3.2, 3.2, 3.2, 3.2]}, "seebeck_mass_in_electron_masses": {"300 K": [6.4, 6.4, 6.5, 7.1], "600 K": [7.4, 7.4, 7.4, 7.6], "900 K": [7.9, 7.9, 7.9, 8.0]}, "highest_power_factor_over_relaxation_time_1e10_W_per_m_K2_s": {"300 K": 26, "600 K": 60, "900 K": 84}, "doping_at_that_power_factor_per_cm3": {"300 K": 1e+21, "600 K": 1e+21, "900 K": 1e+21}, "seebeck_coefficient_at_that_power_factor_microvolt_per_K": {"300 K": 166, "600 K": 254, "900 K": 311}, "gap_of_these_bands_eV": 1.18}, "ground_state": {"method": "r²SCAN", "program": "dft", "energy_above_hull_meV_per_atom": 14, "magnetic_order": "none"}, "notes_on_the_results": {"notes": ["The bands are r²SCAN's, corrected by a fit to HSE06's own levels at 68 k-points. Near the edges the fit misses a point that is left out of it by about 2 meV, on average.", "The bands have a gap of 1.18 eV, against an overlap of 0.11 eV in r²SCAN with spin–orbit coupling.", "Within 0.3 eV of their top, the valence bands have maxima at R (one valley), at R (one valley, shared by 2 bands, 0.03 eV lower) and at X (3 valleys, 0.26 eV lower). Valleys with a barrier of under 15 meV between them count as one.", "If the real crystal has a gap, even HSE06 may leave it too narrow or closed, since the structure was relaxed without one, which can move the bonds that set it.", "The undoped crystal's own electrons and holes change the coefficient by 10 μV/K or more up to 10¹⁸ per cm³ at 900 K, and the second set's often at heavier doping and lower temperature too. Those values hang on the gap, and on giving electrons and holes the same relaxation time.", "The undoped values hang on the gap, and the coefficient above all on the assumption that electrons and holes have the same relaxation time. At 300 and 600 K the gap is too wide for the sums to give them.", "The highest power factor is sought among the dopings of 10¹⁷ to 10²¹ per cm³ that give the coefficient the carriers' own sign, and leave the Fermi level within 0.5 eV of the gap. At 300, 600 and 900 K it is still rising at one of those limits.", "The remaining notes are on the crystal's structure and ground state.", "The crystal lies 14 meV per atom above another structure of this formula, one from our own calculations in space group P6_3/mmc."]}, "run_times": {"this_property": ["r²SCAN+SOC single point with band energies, 4 runs (2 atoms, 2,048 k-points): from 6 s (bands at 20 k-points) to 9 s (bands at 136 k-points) on 4 vCPUs (AMD EPYC), summing to 30 s.", "Gaussian-process model of a hybrid's correction to the bands, 3 runs: 1 to 2 s each on 4 vCPUs (AMD EPYC), summing to 4 s.", "HSE06+SOC single point with band energies, 2 runs (2 atoms, 7×7×7 k-mesh, light settings): 18 s (bands at 20 k-points) and 20 s (bands at 28 k-points) on 16 vCPUs (AMD EPYC).", "BoltzTraP2, band interpolation and Boltzmann transport (2 atoms, 6 bands, 154 irreducible k-points): 12 s on 4 vCPUs (AMD EPYC).", "BoltzTraP2, band interpolation and search for valleys (2 atoms, 6 bands, 154 irreducible k-points): 7 s on 4 vCPUs (AMD EPYC).", "Together these used 14 vCPU-minutes."]}}